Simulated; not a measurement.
{"formula": "InAlSe2", "space_group": "C2/c", "property": "electric field gradients and quadrupole couplings", "method": {"name": "r²SCAN+rVV10", "program": "dft", "known_error": "In our tests on 74 crystals, 83 quadrupole couplings of various elements lay typically 10% from the measured ones, and within 25% four times in five, though small ones can be far off."}, "notes": ["The gradients are for atoms at rest. Vzz is the tensor's principal value of largest size. A coupling is the size of eQVzz/h, for the isotope's tabulated quadrupole moment Q (Stone, IAEA, INDC(NDS)-0833, 2021).", "Spin–orbit coupling is left out, which can move the gradients at and beside In. In our tests it moved some heavy elements' by next to nothing, and Bi's in Bi₂Se₃ by over half."], "caution": "The crystal's structure or ground state is in some doubt; see the notes after the results.", "values": {"sites": {"In": {"Vzz_1e21_V_per_m2": 4.42, "asymmetry": 0.4, "isotope": "115In", "quadrupole_coupling_size_MHz": 82.5, "highest_NQR_line_MHz": 13.6}, "Al": {"Vzz_1e21_V_per_m2": -0.55, "asymmetry": 0.12, "Vzz_axis": "at 45° to its shortest bond (to Se)", "isotope": "27Al", "quadrupole_coupling_size_MHz": 1.95, "highest_NQR_line_MHz": 0.585}, "Se": {"Vzz_1e21_V_per_m2": -7.48, "asymmetry": 0.69}}}, "structure": {"cell": {"a": 10.271, "b": 8.304, "c": 6.141, "beta": 126.98}, "sites": [["In", "4e", 0, 0.0572, 0.25], ["Al", "4e", 0, 0.5076, 0.25], ["Se", "8f", 0.1588, 0.3426, 0.6525]], "relaxed_in": "r²SCAN+rVV10", "starting_structure": "a calculated one from the Alexandria database"}, "ground_state": {"method": "r²SCAN+rVV10", "program": "dft", "energy_above_hull_meV_per_atom": 43, "magnetic_order": "none"}, "notes_on_the_results": {"notes": ["By Löwdin's projections, Al's p orbital along the axis of Vzz holds 0.54 electrons, and the two across it 0.56 each on average. These counts move charge from anions to cations, so they compare only between sites with like neighbours, and to about 0.03 electron. In our tests an imbalance of under 0.2 electron followed the gradient poorly.", "The remaining notes are on the crystal's structure and ground state.", "The crystal lies 43 meV per atom above another structure of this formula, one from OQMD in space group I4/mcm.", "In r²SCAN+rVV10, a gap as narrow as this crystal's is often half the real one, or less."]}, "run_times": {"this_property": ["r²SCAN+rVV10 single point with electric field gradients (8 atoms, 192 k-points): 17 s on 4 vCPUs (AMD EPYC).", "r²SCAN+rVV10 single point (8 atoms, 192 k-points): 24 s on 4 vCPUs (AMD EPYC).", "Together these used 2.7 vCPU-minutes."]}}